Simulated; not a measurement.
{"formula": "PaIrSn", "space_group": "F-43m", "property": "Mössbauer parameters", "of": {"nucleus": "119Sn"}, "method": {"name": "r²SCAN", "program": "dft", "known_error": "In our tests its isomer shifts missed 27 measured ones by 0.12 mm/s on average, and its splittings were typically a quarter off, and too large for tin(II)."}, "notes": ["The parameters are for atoms at rest. Velocities are for the γ ray of 23.87 keV.", "The isomer shift is against CaSnO₃ or SnO₂, from the density at the nucleus by a straight line that is fitted to the measured shifts of 27 sites. How well it ranks similar crystals hasn't been tested.", "The values leave out spin–orbit coupling.", "The remaining notes are on the crystal's structure and ground state.", "Few compounds of Pa have been made, so a missing competing phase is likelier than usual.", "The ground state's two gaps alone don't show whether spin–orbit coupling has inverted the bands.", "In an intermetallic compound, boride, carbide or silicide of a transition metal, the gap in r²SCAN can be too wide as well as too narrow.", "With spin–orbit coupling a gap in r²SCAN is usually too narrow, unless the bands are inverted, so it needn't be nearer the real one than the gap without."], "values": {"sites": {"Sn": {"isomer_shift_mm_per_s": 1.76, "quadrupole_splitting_mm_per_s": 0}}}, "structure": {"cell": {"a": 6.594}, "sites": [["Pa", "4a", 0, 0, 0], ["Ir", "4c", 0.25, 0.25, 0.25], ["Sn", "4b", 0.5, 0.5, 0.5]], "relaxed_in": "r²SCAN", "starting_structure": "a calculated one from the Alexandria database"}, "ground_state": {"method": "r²SCAN", "program": "dft", "energy_above_hull_meV_per_atom": 0, "magnetic_order": "none"}, "notes_on_the_results": {"notes": ["By Löwdin's projections, Sn's valence shell holds 1.30 s and 2.73 p electrons. These counts move charge from anions to cations, so they compare only between sites with like neighbours, and to about 0.03 electron. In a few test crystals an s electron was worth about +3.6 mm/s of shift, and a p electron −0.4."]}, "run_times": {"this_property": ["r²SCAN single point with electric field gradients (3 atoms, 8×8×8 k-mesh): 6 s on 4 vCPUs (AMD EPYC).", "r²SCAN single point (3 atoms, 8×8×8 k-mesh): 15 s on 4 vCPUs (Intel Xeon).", "Together these used 84 vCPU-seconds."]}}